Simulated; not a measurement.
{"formula": "Mg5CdS6", "space_group": "C2/m", "property": "point defect", "of": {"defect": "N on S's site", "site": ["S", "8j", 0.2448, 0.1704, 0.2466]}, "method": {"name": "r²SCAN supercell at one k-point, searched from several starting structures in PBEsol, corrected for its size, and set against HSE06's band edges", "program": "VASP 6.6.1, with our DFT code for the band edges and the permittivity, and pydefect 0.10.1 for the correction", "known_error": "Twenty-four acceptors' levels were 0.26 eV from measured ones on average, and mostly too deep, and localised holes were up to 0.8 eV too deep; formation energies were 0.5 eV off for Schottky and Frenkel pairs, nearly all in halides, and a like calculation of neutral oxygen vacancies was 0.8 eV off."}, "notes": ["N₂ is taken as no richer than at 1000 K and 1 bar, and all else is at 0 K.", "The remaining notes are on the crystal's structure and ground state.", "The gap in r²SCAN is typically 20 to 30% too narrow, by our tests."], "caution": "Some of these results are doubtful; see the notes after them.", "structure": {"cell": {"a": 6.436, "b": 11.143, "c": 6.434, "beta": 109.52}, "sites": [["Mg", "2a", 0, 0, 0], ["Mg", "4g", 0, 0.3349, 0], ["Mg", "4h", 0, 0.1674, 0.5], ["Cd", "2d", 0, 0.5, 0.5], ["S", "4i", 0.244, 0, 0.7561], ["S", "8j", 0.2448, 0.1704, 0.2466]], "relaxed_in": "r²SCAN", "starting_structure": "a calculated one from the Alexandria database"}, "values": {"host_band_gap_eV": 3.06, "stable_charges": [1, 0, -1], "transition_levels": [{"charges": "+1/0", "above_valence_band_eV": 0.3, "below_conduction_band_eV": 2.76}, {"charges": "0/-1", "above_valence_band_eV": 0.48, "below_conduction_band_eV": 2.59, "kind": "hole localised at the defect"}], "formation_energy_with_fermi_level_at_valence_band_top_eV": {"+1": 2.9, "0": 3.2, "-1": 3.67}, "formation_energy_with_fermi_level_in_mid_gap_eV": 2.14, "growth_for_these_energies": {"favours_the_defect": "most", "chemical_potentials_from_elements_at_0_K_eV": {"N": -1.03, "S": -1.62}, "in_equilibrium_with": ["the phases into which the crystal would decompose, in its place", "elemental Cd", "N₂ gas at 1000 K and 1 bar", "solid CdS from the Materials Project"]}, "unpaired_electrons": {"+1": 0, "0": 1, "-1": 0}, "capture_of_a_carrier": {"charge_before": 0, "captures": "electron", "zero_phonon_line_eV": 2.59, "relaxation_energy_eV": 0.8, "mean_phonon_energy_meV": 33, "huang_rhys_factor": 24.3, "classical_barrier_to_nonradiative_capture_eV": 0.99, "emission_peak_if_radiative_eV": 1.78, "emission_width_at_300_K_eV": 0.51}}, "ground_state": {"method": "r²SCAN", "program": "our DFT code", "energy_above_hull_meV_per_atom": 26, "magnetic_order": "none"}, "notes_on_the_results": {"notes": ["Charges from +1 to −1 were calculated, in a supercell of 48 atoms whose images lie 9.8 Å apart. There, at one mean-value k-point, away from Γ, VASP relaxed ten defect structures with PBEsol, and then, with r²SCAN, the best at each charge that the defect held. A relaxation stops, often at its first step in the second functional, once it is predicted to gain under 4 meV more in the first or 8 meV in the second, and that gain is counted. One that runs out of steps may have up to 50 meV left. The size correction (after Kumagai and Oba) uses a static permittivity of 16.6 to 16.9 by axis. Of two sites it is on the one that is lowest at a charge of −1, by 0.02 eV in PBEsol. Its other charges were started only there, and on another site its levels may differ.", "Aligned by the mean electrostatic potential, HSE06's valence-band top lies 0.42 eV below r²SCAN's, and its conduction-band bottom 0.02 eV above r²SCAN's, whose gap is 2.62 eV with the supercell's settings. Unless it is said below, a deep level stays put while those edges move, so its depth changes by that edge's shift.", "At the level (0/−1) the hole is localised on a single N (one with 1 Cd and 5 Mg neighbours). Its energy is taken from the orbital that it empties, in the distorted cell with that orbital filled, since r²SCAN would spread it out, and moves with the valence-band top from r²SCAN to HSE06.", "At a charge of −1, it has 5 Mg at 2.22 Å and 1 Cd at 2.44 Å, where S had 5 Mg at 2.59 to 2.64 Å and 1 Cd at 2.68 Å. At a charge of +1, it has 1 S at 1.89 Å and 4 Mg at 2.15 to 2.26 Å, where S had 5 Mg at 2.59 to 2.64 Å and 1 Cd at 2.68 Å (of which 1 Mg is now 3.80 Å away and 1 Cd is now 3.68 Å away), and lies 1.1 Å off the site. At a charge of 0 the defect has the localised hole. 58% of its orbital is on one N. The N's 5 bonds to Mg, of 2.22 Å, lengthen by between 0.02 and 0.28 Å, and its bond to Cd, of 2.44 Å, lengthens by 0.29 Å.", "These energies put the crystal 26 meV per atom above its competing phases of other formulas, which is within the functional's error, so it is taken as level with them, which narrows the chemical potentials' range or fixes them.", "At a charge of 0 the defect can capture an electron from the conduction-band bottom, which frees 2.59 eV. The atoms then move, by 3.5 amu^½ Å in mass-weighted distance, and give 0.80 eV to phonons, so the emission peaks at 1.78 eV. Of that relaxation, 0.29 eV is the correction for the cell's size, mostly for the ions' polarisation beyond it. The motion and its forces are only those within the cell. By the forces that set off that motion, the phonons' mean energy is 33 meV, and so the Huang–Rhys factor is 24. That makes the band 0.38 eV wide at half its height in the cold, and 0.51 eV at 300 K. The two states' parabolas cross 0.99 eV up, which is the classical barrier to capture without light. Any error in HSE06's gap passes into these energies. Stiff modes rule the phonons' mean energy, so the Huang–Rhys factor is a lower bound. In our tests in GaN, this method's emission peaks were 0.15 to 0.9 eV too low.", "The charge 0 is stable by only 0.09 eV, which is within this method's error, so it may not be stable at all. Only the nearest neighbours are listed, so longer bonds may be left out. HSE06 often makes so wide a gap too narrow, by a few tenths of an eV or, in the widest, by over 2 eV, so levels may lie further from one edge or both than is given, and one just inside the true gap may be missed. The edges' error also passes into the formation energies of charged states, and of those with a shallow or localised carrier."]}, "run_times": {"this_property": ["Our DFT code, r²SCAN single point (12 atoms, 36 k-points): 10 s on 4 vCPUs (AMD EPYC).", "Our DFT code, HSE06 single point with band energies (12 atoms, 36 k-points, bands at 3 k-points): 44 s on 16 vCPUs (AMD EPYC).", "Our DFT code, r²SCAN single point with band energies (12 atoms, 100 k-points, bands at 4 k-points): 17 s on 4 vCPUs (AMD EPYC).", "Our DFT code, r²SCAN DFPT Γ-point phonons, permittivity and Born charges with their ground state (12 atoms, 80 k-points, further k-points of its own for the field's response): 46 s on 16 vCPUs (AMD EPYC).", "pydefect, finite-size charge corrections, 16 runs: 2 to 4 s each on 4 vCPUs (AMD EPYC), summing to 40 s.", "Its runs, timed or not, include those on the perfect crystal, and any on an element, but not those behind its hull of competing phases."]}}